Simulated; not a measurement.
{"formula": "MoSeS", "space_group": "R3m", "property": "band gap's change with temperature", "method": {"name": "the non-adiabatic theory of Allen, Heine and Cardona, with r²SCAN's electrons and harmonic phonons from displaced atoms in a supercell", "program": "VASP 6.6.1, with our DFT code for the Born charges, the electronic permittivity and the expansion's effect on the gap; UPET 0.3.1 for the learned potentials; phonopy 4.13.0 to test the phonons; and our own scripts for the force constants, the longest polar waves, Fröhlich's estimate and the expansion", "known_error": "In our tests on tetrahedral group IV, III–V and II–VI semiconductors, 12 slopes near 300 K were typically 12% off measurement, mostly too gentle, and 15 zero-point shifts 40% off (most against the values in Miglio et al., arXiv:2011.12765), mostly too large in size, but other crystals may err far more: in LiH the method missed nearly all of the gap's measured fall from 0 to 300 K."}, "notes": ["Each shift, and each change of the cell, is from the static crystal, whose atoms are at rest. A band edge's shift is positive upward in energy. The edges' wave vectors are the ground state's, and a real or warm crystal may order its valleys otherwise. Excitons, spin–orbit coupling and the phonons' anharmonicity are left out.", "The thermal expansion is by the quasi-harmonic approximation to first order, in the learned potential PET-OMAD, on a structure that the potential relaxed and DFT didn't. Its strains are put on the cell that is given, and DFT gives their effect on the gap.", "That expansion may be far off, as the learned potential that gives it has no dispersion, which layers, chains and molecules need.", "The phonons were calculated in one supercell, of 81 atoms and with one wave vector for its electrons, and interpolated to a mesh of 32×32×32, with a correction for longer polar waves.", "The vibrations are calculated without rVV10, in the cell that was relaxed with it.", "In our tests on layered HfS₂ and MoSe₂, the gap's fall from 0 to 300 K at a fixed lattice was a fifth and a half of the measured one (PMC9502516 and PMC8978178), and the expansion made both misses larger.", "Fröhlich's binding, αħω, is what the field of the polar phonons alone would give a carrier at its band edge, and is only for comparison. Its mass is the square of the mean of √m over directions and over the edge's bands, a polar phonon's energy from the edge.", "A band edge's k is in the reciprocal vectors of the cell that is given."], "caution": "Some of these results are doubtful; see the notes after them.", "values": {"slope_at_300_K_meV_per_K": null, "zero_point_shift_meV": null, "shift_at_300_K_meV": null, "change_from_0_to_300_K_meV": null, "band_gap_at_300_K_in_r²SCAN+rVV10_eV": null, "by_vibrations_at_a_fixed_lattice": {"slope_at_300_K_meV_per_K": -0.19, "zero_point_shift_meV": -36, "shift_at_300_K_meV": -72}, "valence_edge_at_a_fixed_lattice": {"at": "the zone-boundary point k = (0, 0, 1.5)", "slope_at_300_K_meV_per_K": 0.01, "zero_point_shift_meV": 4, "shift_at_300_K_meV": 6}, "conduction_edge_at_a_fixed_lattice": {"at": "a point near k = (0.18, 0.18, 0)", "slope_at_300_K_meV_per_K": -0.18, "zero_point_shift_meV": -32, "shift_at_300_K_meV": -66}, "frohlich_coupling": {"hole": 0.025, "electron": 0.023}, "frohlich_binding_meV": {"hole": 1, "electron": 1}, "frohlich_mass_m_e": {"hole": 0.82, "electron": 0.67}, "mean_electronic_permittivity": 12.6, "mean_static_permittivity": 12.9, "mean_polar_phonon_meV": 35, "mean_phonon_meV": 31, "rms_displacement_along_one_axis_pm": {"S": {"0 K": 4.5, "300 K": 7.6}, "Se": {"0 K": 3.7, "300 K": 7.5}, "Mo": {"0 K": 3.2, "300 K": 6.6}}}, "structure": {"cell": {"a": 3.24, "c": 19.014}, "sites": [["Mo", "3a", 0, 0, 0], ["Se", "3a", 0, 0, 0.4223], ["S", "3a", 0, 0, 0.2534]], "relaxed_in": "r²SCAN+rVV10", "starting_structure": "a calculated one from the Open Quantum Materials Database"}, "ground_state": {"method": "r²SCAN+rVV10", "program": "our DFT code", "energy_above_hull_meV_per_atom": 7, "band_gap_eV": 0.93, "magnetic_order": "none"}, "notes_on_the_results": {"notes": ["The expansion changes the volume by +0.46% at 0 K and +1.23% at 300 K, by which temperature it has changed a by +0.21% and c by +0.79%.", "That would move the gap by +9 meV at 0 K and +34 meV at 300 K, with a slope of +0.100 meV/K.", "With that expansion the gap's shifts at 0 and 300 K would be −27 and −38 meV, with a slope of −0.092 meV/K. Those totals are too unsure to be among the values, and the shifts at a fixed lattice aren't those of a real crystal.", "Halving that mesh moves the shifts at 0 and 300 K by 0 and 0 meV, and the slope by 0.00 meV/K.", "In VASP's runs for the vibrations, the gap between the wave vectors of the ground state's edges is 0.96 eV before any shift.", "The modes that slide and bend the layers are therefore rough, and so is the slope, which they feed.", "The remaining notes are on the crystal's structure and ground state.", "At its size, the gap in r²SCAN+rVV10 is typically 20 to 40% too narrow, by our tests, and can be under half the real one."]}, "run_times": {"this_property": ["Our DFT code, r²SCAN single point (3 atoms, 338 k-points): 5 s on 4 vCPUs (AMD EPYC).", "Our DFT code, r²SCAN DFPT permittivity and Born charges with their ground state (3 atoms, 338 k-points, further k-points of its own for the field's response): 17 s on 4 vCPUs (AMD EPYC).", "The learned potential PET-OMAD, relaxation, and quasi-harmonic phonons in supercells (3-atom unit cell): 35 s on 4 vCPUs (AMD EPYC).", "Our DFT code, r²SCAN+rVV10 single point, 4 runs (3 atoms, 722 k-points): 7 s each on 4 vCPUs (AMD EPYC), summing to 28 s.", "Our DFT code, r²SCAN+rVV10 single point with band energies, 8 runs (3 atoms): from 5 s (400 k-points, bands at 1 k-point) to 7 s (196 k-points, bands at 62 k-points) on 4 vCPUs (AMD EPYC), summing to 48 s."]}}